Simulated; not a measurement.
{"formula": "Ba3Au4As4", "space_group": "C2/m", "property": "orbital make-up of the electronic states", "method": {"name": "r²SCAN+rVV10, with Löwdin's projections of the states", "program": "our DFT code", "known_error": "In our tests on 61 crystals, our DFT code and VASP agreed within 0.05 eV on a centre and 1 point on a share nine times in ten, but another choice of orbitals often changes a share by 10 to 60% of itself, and typically moves a centre by 0.1 eV, or by 0.3 for an early metal's d and 0.7 for a metal's p."}, "notes": ["Our DFT code projects the states on free atoms' orbitals, made orthogonal by Löwdin's method, and our own script averages over energy, so counts and shares are approximate.", "A shell's centre is the mean energy of the middle 80% of its filled states, over all its element's atoms, and its marks are the means around their 10% and 90% points. Its count includes its share of the bonds, so a formally empty shell has one too.", "Energies are from the Fermi level, and states are counted down to −12 eV, or −17 for Ba 5p, As 4s and As 4p. A shell may have gaps between its marks, so its centre is a mean and needn't be a level. Weight in a distant band can pull a mark far out, and the centre too.", "Densities of states are of both spins, and are converged to about 5%, except beside narrow peaks and in dips. Those at the Fermi level are averaged over about 0.1 eV, so beside a steep edge they take in its tail.", "The rest of the states lies in shells that aren't named, such as most elements' outer s, or in no orbital, as between the atoms. Most metals' empty p shells aren't projected on, so their neighbours' counts and shares take in part of that weight.", "The empty d shell of Ba is projected on for the shares, and not for the counts.", "The d shell of Ba is wide enough to take in part of the neighbours' states, so its weight at the Fermi level can be too high.", "These states are calculated without spin–orbit coupling, which would split Au 5d and Ba 5p."], "values": {"filled_shells": {"Ba 5p": {"electrons_per_atom": 6.0, "centre_eV": -13.89, "lower_mark_eV": -14.2, "upper_mark_eV": -13.0}, "Au 5d": {"electrons_per_atom": 9.7, "centre_eV": -4.94, "lower_mark_eV": -6.1, "upper_mark_eV": -3.2}, "As 4s": {"electrons_per_atom": 1.8, "centre_eV": -11.21, "lower_mark_eV": -13.0, "upper_mark_eV": -5.5}, "As 4p": {"electrons_per_atom": 4.2, "centre_eV": -3.36, "lower_mark_eV": -6.6, "upper_mark_eV": -1.0}}, "states_at_the_fermi_level_per_eV_per_atom": 0.15, "mean_states_per_eV_per_atom_in_ranges_from_the_fermi_level": {"−1.5 to 0 eV": 0.38, "−0.3 to 0 eV": 0.16, "0 to 0.3 eV": 0.19, "0 to 1.5 eV": 0.39}, "shares_at_the_fermi_level_percent": {"Ba 5d": 46, "As 4p": 20, "Au 5d": 8, "As 4s": 4, "the rest": 21}, "states_at_the_fermi_level_per_eV_per_atom_of_its_element": {"Ba 5d": 0.26, "Au 5d": 0.034, "As 4s": 0.017, "As 4p": 0.085}}, "structure": {"cell": {"a": 26.536, "b": 4.535, "c": 4.696, "beta": 99.86}, "sites": [["Ba", "2a", 0, 0, 0], ["Ba", "4i", 0.3502, 0, 0.8488], ["Au", "4i", 0.0976, 0, 0.5924], ["Au", "4i", 0.2562, 0, 0.3073], ["As", "4i", 0.1955, 0, 0.7437], ["As", "4i", 0.4507, 0, 0.4448]], "relaxed_in": "r²SCAN+rVV10", "starting_structure": "a calculated one from the Alexandria database"}, "ground_state": {"method": "r²SCAN+rVV10", "program": "our DFT code", "energy_above_hull_meV_per_atom": 57, "magnetic_order": "none"}, "notes_on_the_results": {"notes": ["Within 1.5 eV of the Fermi level the density of states, per eV and atom and averaged over about 0.1 eV, is highest (0.75) at −1.45 eV. It stays above half of that from −1.93 to −0.88 eV, which reaches beyond those 1.5 eV. Within 1.5 eV of the Fermi level it is lowest (0.15) at −0.05 eV."]}, "run_times": {"this_property": ["Our DFT code, r²SCAN+rVV10 single point with density of states, 2 runs (11 atoms, 8×8×8 k-mesh, 3,150-point k-mesh for the density of states): 1.9 to 2.4 min each on 16 vCPUs (AMD EPYC).", "Of these, the runs added for the analysis of the shells (methods run: r²SCAN+rVV10) used 38 vCPU-minutes.", "Of these, the runs added for the analysis of the Fermi level (methods run: r²SCAN+rVV10) used 30 vCPU-minutes.", "A calculation may also rest on runs that weren't added for it."]}}